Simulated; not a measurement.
{"series": "Loss of OH from M(NtBu)(OH)3 as a radical, in the gas", "what_changes": "the central atom, M", "about": "These values are gathered from the members' own records, and the series may have further members that aren't given here. A pair of members is compared in the methods that have both. The methods disagree on it if two put it in opposite orders, each by more than any stated margin, and it's otherwise too close to tell if one is within that margin. Signs are counted likewise. A percentage is null where the mean size is within the margin. Agreement between methods doesn't show that they're right.", "quantities": [{"quantity": "the reaction's enthalpy at 298 K, in kJ/mol", "methods_and_checks": ["Single points, in Gaussian bases, on PBE0-D3(BJ) structures, with shared vibrational and spin–orbit terms. CCSD(T) is in a triple-zeta basis, with MP2's correction to quadruple zeta. A member may never have been made. The check that follows covers only the members that are marked as within it. On 30 measured transition metals' bond enthalpies (nearly all to F, Cl or methyl, and none of them to Zr or Hf), ωB97M-V is off by a mean of 18 kJ/mol (4.8%), and passes the marks that were set beforehand."], "members": [{"member": "V(NtBu)(OH)3", "note": "ωB97M-V's reaction energy is 29 kJ/mol below CCSD(T)'s 417 (both electronic), so the main value is unsure.", "ωB97M-V": 375.4, "PBE0-D3(BJ)": 380.9, "r²SCAN-D4": 416.6, "ωB97M(2)": 420.6, "CCSD(T)": 404.7}, {"member": "Nb(NtBu)(OH)3", "ωB97M-V": 488.8, "PBE0-D3(BJ)": 482.8, "r²SCAN-D4": 489.7, "ωB97M(2)": 493.0, "CCSD(T)": 489.5}, {"member": "Ta(NtBu)(OH)3", "ωB97M-V": 519.8, "PBE0-D3(BJ)": 511.3, "r²SCAN-D4": 516.3, "ωB97M(2)": 523.1, "CCSD(T)": 522.6}], "agreement": {"margin": 4.0, "all methods": {"on_each_member's_sign": {"agree": 3, "disagree": 0}, "on_each_pair's_order": {"agree": 3, "disagree": 0}}, "PBE0-D3(BJ) against ωB97M-V": {"on_each_member's_sign": {"agree": 3, "disagree": 0}, "on_each_pair's_order": {"agree": 3, "disagree": 0}, "mean_difference": -3.0, "mean_absolute_difference_as_percent_of_the_mean_size": 1.4, "mean_absolute_difference_in_changes_between_members_as_percent_of_their_mean_size": 9.7}, "r²SCAN-D4 against ωB97M-V": {"on_each_member's_sign": {"agree": 3, "disagree": 0}, "on_each_pair's_order": {"agree": 3, "disagree": 0}, "mean_difference": 12.9, "mean_absolute_difference_as_percent_of_the_mean_size": 3.3, "mean_absolute_difference_in_changes_between_members_as_percent_of_their_mean_size": 31.0}, "ωB97M(2) against ωB97M-V": {"on_each_member's_sign": {"agree": 3, "disagree": 0}, "on_each_pair's_order": {"agree": 3, "disagree": 0}, "mean_difference": 17.6, "mean_absolute_difference_as_percent_of_the_mean_size": 3.8, "mean_absolute_difference_in_changes_between_members_as_percent_of_their_mean_size": 29.0}, "CCSD(T) against ωB97M-V": {"on_each_member's_sign": {"agree": 3, "disagree": 0}, "on_each_pair's_order": {"agree": 3, "disagree": 0}, "mean_difference": 10.9, "mean_absolute_difference_as_percent_of_the_mean_size": 2.4, "mean_absolute_difference_in_changes_between_members_as_percent_of_their_mean_size": 19.8}}}, {"quantity": "the length of the bond that breaks, in Å", "methods_and_checks": ["Relaxed in PBE0-D3(BJ), in the DFT code. On 33 measured gas-phase bond lengths, PBE0-D3(BJ) is off by a mean of 0.009 Å (0.5%), and passes the marks that were set beforehand."], "members": [{"member": "V(NtBu)(OH)3", "PBE0-D3(BJ)": 1.779}, {"member": "Nb(NtBu)(OH)3", "PBE0-D3(BJ)": 1.913}, {"member": "Ta(NtBu)(OH)3", "PBE0-D3(BJ)": 1.909}]}]}